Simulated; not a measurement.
{"formula": "SrHfO3", "space_group": "Pnma", "property": "relaxed structure and ground state", "method": {"name": "r²SCAN0", "program": "dft", "in_general": "The crystal is relaxed with density functional theory in a plane-wave PAW code, using r²SCAN0, a hybrid of r²SCAN with a quarter of exact exchange, with spin. DFT starts from a learned potential's guess (PET-MAD or PET-OMat) where that lies near the starting structure, and from the starting structure too where the guess goes far. A few collinear magnetic orders are tried wherever a moment survives, and the relaxation keeps the starting symmetry unless such an order lowers it. All this is at 0 K, for perfectly ordered crystals, without zero-point energy, spin–orbit coupling, a Hubbard U or long-range dispersion forces. Here r²SCAN relaxes each crystal first and searches its magnetic orders. r²SCAN0 then relaxes it again on a coarser k-mesh, and its energy is corrected to the usual mesh by the change that r²SCAN shows between the two. In HSE06, where we tested it, that leaves an error of about 2 meV per atom in an insulator, and up to 20 in a metal. Where both functionals give a crystal no moments and a gap of over 0.15 eV, and r²SCAN shows that the coarser mesh displaces its structure, that is corrected in the same way."}, "structure": {"cell": {"a": 5.775, "b": 8.136, "c": 5.747}, "sites": [["Sr", "4c", 0.0262, 0.25, 0.4945], ["Hf", "4a", 0, 0, 0], ["O", "4c", 0.4847, 0.25, 0.5688], ["O", "8d", 0.2175, 0.5361, 0.7173]], "relaxed_in": "r²SCAN0", "starting_structure": "a calculated one from the Materials Project", "before_relaxation": {"space_group": "Pnma", "cell": {"a": 5.777, "b": 8.141, "c": 5.761}, "sites": [["Sr", "4c", 0.0244, 0.25, 0.4948], ["Hf", "4a", 0, 0, 0], ["O", "4c", 0.4866, 0.25, 0.5663], ["O", "8d", 0.2193, 0.5348, 0.7193]]}}, "values": {"volume_Å3_per_atom": 13.5, "density_g_per_cm3": 7.73, "formation_energy_eV_per_atom": -3.693, "band_gap_eV": 7.03, "least_direct_gap_eV": 7.03, "magnetic_order": "none"}, "notes_on_the_results": {"notes": ["Relaxed SrHfO₃: space group Pnma, 20 atoms in the primitive cell, 13.50 Å³ per atom, 7.73 g/cm³", "Neighbours: Sr has 10 O at 2.52 to 3.25 Å [2 more O at 3.37 Å]. Hf has 6 O (4 at 2.07 and 2 at 2.08 Å) [HfO₆ octahedron]. O1 has 2 Hf at 2.07 Å (157° apart) and 4 Sr (2 at 2.52 to 2.68 and 2 at 3.16 to 3.25 Å). O2 has 2 Hf at 2.07 and 2.08 Å (158° apart) and 3 Sr (1 at 2.55, 1 at 2.79 and 1 at 2.88 Å). The shortest Sr–Hf distance is 3.41 Å.", "Formation energy: −3.693 eV per atom, from fcc Sr (space group Fm-3m, ferromagnetic in the lowest state that our search found in r²SCAN0, unlike the real metal), hcp Hf (space group P6_3/mmc) and O₂ molecules.", "Magnetism: no moments.", "r²SCAN had relaxed the crystal to 13.65 Å³ per atom.", "Band gap (r²SCAN0): 7.03 eV, direct, at Γ. On this structure r²SCAN's gap is 4.80 eV, and direct."]}, "run_times": {"this_calculation": ["r²SCAN single point, 4 runs (20 atoms): from 9 s (18 k-points) to 17 s (150 k-points) on 4 vCPUs, summing to 55 s.", "r²SCAN relaxation (20 atoms, 36 k-points, 4 steps): 44 s on 4 vCPUs (Intel Xeon).", "r²SCAN0 relaxation (20 atoms, 18 k-points, 5 steps): 6 s on one H100 GPU.", "r²SCAN single point with band energies, 2 runs (20 atoms, 36 k-points): 8 s (bands at 11 k-points) and 19 s (bands at 72 k-points) on 4 vCPUs.", "r²SCAN0 single point with band energies (20 atoms, 24 k-points, bands at 2 k-points): 38 s on 16 vCPUs (AMD EPYC).", "Together these used 19 vCPU-minutes and 6 s of an H100."]}}